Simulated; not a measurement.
{"material": "amorphous Hf₇₉Ta₁₆La₅ oxide", "family": "amorphous high-κ oxides", "design": {"base": "Hf", "second": "La", "second_percent": 5, "third": "Ta", "third_percent": 16, "fourth": null, "fourth_percent": 0, "nitrogen": 0}, "nominal_atomic_percent": {"Hf": 25.86, "La": 1.64, "O": 67.27, "Ta": 5.24}, "method": "One cell of this glass, which learned potentials quenched from the melt and DFT then relaxed. One cell's values scatter about the glass's. Springs kept the hot anions from pairing. So fast a quench leaves more disorder than a real glass has, and the composition may really crystallise or unmix. VASP then calculated the cells in r²SCAN+rVV10 at one k-point, without spin. A cell counts as relaxed if no force is over 0.15 eV/Å. A learned potential proposes how the ions follow a strain or a field, and directions in which it slides are pinned. That can leave one cell's modulus a fifth too high. The moduli are Voigt's averages, an upper bound. Neighbours are counted within 1.32 times the cation's usual distance to its three nearest anions, and their means are over the cations. The mean bond length averages each kind of bond's median. The formation energy is from the elements' crystals and molecules, whose runs had their own cutoff and k-meshes, with no correction. The electrons' responses are plain r²SCAN's. The spectrum is of independent electrons on a finer mesh, with the empty bands raised by HSE06's shift. Tauc's line is fitted where α is 30,000 to 200,000 per cm, and no gap is given where it ends well below the cells' lowest transitions. The index is at 633 nm, from ε∞ in a finite field, with that spectrum's dispersion.", "check_against_measurements": {"summary": "Against measurements on dense films and bulk glasses of oxides and oxynitrides, this method's mean error, and its root-mean-square error in a change, were: density 1% low and 5% (45 cases); Young's modulus 18% low and 21% (29 cases); index 1% high and 3% (34 cases); dielectric constant κ 3% low and 37% (76 cases); Tauc gap 13% low and 23% (31 cases, and 1 with no value). Over amorphous materials of all sorts, they were 1% high and 2% for 50 bond lengths, and 1% high and 13% for 53 coordination numbers. No formation energy or thermal conductivity was compared.", "properties": {"density": {"bar": "met", "least_change_taken_as_resolved": "12%"}, "Young's modulus": {"bar": "missed, with an error in a change of 21% (23% among films), against a bar of 11% and 64% for predicting no change", "least_change_taken_as_resolved": "26%"}, "refractive index": {"bar": "missed, with an error in a change of 4.1% among films, against a bar of 3.5% and 19% for predicting no change", "least_change_taken_as_resolved": "7%"}, "dielectric constant κ": {"bar": "missed, with an error in a change of 37% (45% among films), against a bar of 15% and 90% for predicting no change", "least_change_taken_as_resolved": "57%"}, "Tauc gap": {"bar": "missed, with an error in a change of 23%, against a bar of 9% and 39% for predicting no change", "least_change_taken_as_resolved": "26%"}, "mean bond length": {"bar": "missed, with an error in a change of 2.7% among films, against a bar of 2% and 22% for predicting no change", "least_change_taken_as_resolved": "4%"}, "mean coordination number": {"bar": "missed, with an error in a change of 13% (15% among films), against a bar of 10% and 69% for predicting no change", "least_change_taken_as_resolved": "17%"}}}, "atoms_in_the_cell": {"Hf": 26, "La": 1, "O": 66, "Ta": 5}, "density_g_per_cm3": 9.399, "youngs_modulus_gpa": 154.488, "mean_coordination": 6.594, "mean_bond_length_angstrom": 2.114, "formation_energy_ev_per_atom": -3.647, "static_dielectric_constant": 21.723, "refractive_index": 2.128, "tauc_gap_ev": 5.085, "bulk_modulus_gpa": 121.872, "shear_modulus_gpa": 59.938, "electronic_dielectric_constant": 4.387, "hse06_gap_between_levels_at_gamma_ev": 4.857, "failures": [], "structure_from_the_learned_potential": {"cubic_cell_side_angstrom": 10.622, "positions_angstrom": {"Hf": [[8.253, 1.18, 5.364], [10.011, 7.279, 4.355], [10.448, 1.546, 7.859], [1.778, 4.728, 5.975], [6.242, 1.377, 2.069], [1.043, 10.335, 0.271], [0.015, 2.363, 3.23], [5.873, 8.785, 9.666], [9.402, 9.921, 2.411], [8.105, 4.613, 2.366], [6.52, 6.097, 6.974], [3.174, 2.137, 2.973], [5.059, 2.826, 6.619], [5.184, 4.651, 3.899], [3.227, 10.257, 7.601], [7.055, 1.261, 8.719], [0.154, 4.755, 0.653], [3.825, 9.274, 2.14], [5.382, 0.035, 5.032], [1.045, 10.148, 5.01], [9.304, 4.334, 5.555], [6.822, 7.66, 4.119], [8.216, 8.93, 7.166], [9.158, 7.406, 10.442], [0.715, 7.455, 7.423], [8.061, 4.313, 9.061]], "La": [[5.257, 4.36, 0.125]], "O": [[6.367, 5.54, 8.862], [2.12, 8.878, 6.527], [8.492, 8.236, 3.228], [9.489, 7.806, 8.374], [4.588, 9.159, 6.293], [5.016, 0.202, 8.814], [8.824, 5.579, 4.037], [3.106, 4.784, 4.396], [6.518, 5.99, 3.014], [6.12, 4.327, 5.729], [7.541, 4.482, 0.389], [7.811, 0.243, 1.78], [3.905, 8.403, 8.872], [9.144, 2.579, 6.516], [0.495, 3.611, 4.877], [10.567, 5.953, 6.044], [9.016, 0.206, 7.079], [9.835, 0.517, 4.236], [6.435, 3.428, 2.576], [2.257, 8.701, 0.942], [9.725, 3.469, 1.736], [0.819, 6.092, 3.565], [9.717, 5.402, 9.656], [1.56, 5.652, 7.99], [2.415, 6.683, 5.876], [10.233, 8.609, 5.972], [3.412, 5.53, 9.699], [7.3, 7.769, 0.011], [8.708, 2.392, 9.066], [4.568, 0.498, 3.11], [1.671, 3.539, 2.393], [1.685, 1.268, 3.984], [2.842, 9.511, 4.178], [5.179, 6.674, 5.294], [3.316, 7.275, 3.217], [0.001, 0.501, 9.47], [1.203, 3.487, 10.144], [0.108, 0.755, 1.771], [1.737, 6.045, 0.932], [4.377, 2.348, 1.314], [9.424, 6.148, 1.438], [6.471, 7.957, 7.838], [3.985, 1.02, 6.344], [3.722, 2.744, 9.418], [7.474, 9.915, 8.952], [4.528, 7.705, 0.644], [1.352, 8.053, 9.272], [3.466, 4.017, 7.041], [4.501, 2.731, 4.417], [4.112, 4.837, 2.127], [6.502, 1.249, 6.583], [10.048, 9.001, 0.705], [7.248, 9.692, 5.4], [1.27, 0.522, 6.841], [2.598, 0.24, 9.47], [5.122, 10.18, 0.736], [8.751, 2.97, 4.016], [2.759, 0.537, 1.327], [5.27, 8.85, 3.732], [7.875, 7.239, 5.807], [1.081, 3.223, 7.532], [6.772, 1.17, 4.024], [6.203, 3.11, 8.266], [6.196, 1.739, 10.518], [0.337, 8.885, 3.514], [8.259, 5.052, 7.175]], "Ta": [[2.934, 7.387, 10.198], [4.114, 1.074, 10.418], [2.353, 4.042, 8.796], [2.419, 5.641, 2.731], [3.579, 7.954, 5.169]]}}, "structure_relaxed_by_dft": {"cubic_cell_side_angstrom": 10.599, "positions_angstrom": {"Hf": [[8.229, 1.177, 5.346], [9.971, 7.261, 4.354], [10.426, 1.564, 7.844], [1.761, 4.712, 5.936], [6.222, 1.348, 2.045], [1.036, 10.318, 0.275], [10.587, 2.347, 3.219], [5.872, 8.759, 9.639], [9.382, 9.886, 2.398], [8.082, 4.612, 2.354], [6.511, 6.088, 6.959], [3.165, 2.184, 2.989], [5.039, 2.838, 6.627], [5.202, 4.624, 3.887], [3.218, 10.22, 7.596], [7.055, 1.257, 8.694], [0.178, 4.7, 0.684], [3.803, 9.282, 2.155], [5.348, 0.085, 5.032], [1.037, 10.138, 4.997], [9.265, 4.327, 5.544], [6.79, 7.688, 4.134], [8.209, 8.914, 7.156], [9.168, 7.368, 10.418], [0.705, 7.438, 7.406], [8.056, 4.308, 9.042]], "La": [[5.251, 4.331, 0.118]], "O": [[6.341, 5.534, 8.841], [2.124, 8.85, 6.492], [8.463, 8.216, 3.216], [9.464, 7.769, 8.358], [4.583, 9.168, 6.277], [5.019, 0.189, 8.8], [8.82, 5.556, 4.015], [3.089, 4.667, 4.36], [6.515, 5.985, 3.036], [6.123, 4.33, 5.73], [7.519, 4.5, 0.383], [7.804, 0.228, 1.742], [3.906, 8.379, 8.842], [9.118, 2.576, 6.508], [0.47, 3.605, 4.841], [10.533, 5.935, 6.033], [8.988, 0.221, 7.08], [9.817, 0.506, 4.23], [6.418, 3.417, 2.569], [2.255, 8.689, 0.949], [9.67, 3.431, 1.729], [0.827, 6.079, 3.578], [9.722, 5.373, 9.651], [1.548, 5.651, 7.961], [2.417, 6.651, 5.833], [10.201, 8.603, 5.969], [3.391, 5.513, 9.679], [7.309, 7.743, 0.002], [8.705, 2.393, 9.052], [4.517, 0.526, 3.118], [1.623, 3.557, 2.339], [1.688, 1.284, 3.978], [2.815, 9.49, 4.147], [5.169, 6.678, 5.289], [3.34, 7.245, 3.21], [0.007, 0.522, 9.459], [1.181, 3.463, 10.087], [0.106, 0.753, 1.777], [1.74, 6.044, 0.935], [4.365, 2.338, 1.317], [9.425, 6.109, 1.442], [6.465, 7.947, 7.821], [3.954, 1.04, 6.367], [3.712, 2.726, 9.37], [7.469, 9.895, 8.942], [4.532, 7.702, 0.633], [1.346, 8.047, 9.249], [3.462, 4.044, 7.02], [4.557, 2.682, 4.45], [4.106, 4.806, 2.13], [6.479, 1.262, 6.552], [10.044, 8.969, 0.703], [7.22, 9.661, 5.402], [1.26, 0.506, 6.839], [2.6, 0.195, 9.466], [5.119, 10.183, 0.77], [8.707, 2.942, 4.02], [2.742, 0.556, 1.33], [5.241, 8.872, 3.729], [7.877, 7.217, 5.785], [1.085, 3.226, 7.47], [6.773, 1.116, 3.979], [6.212, 3.111, 8.261], [6.184, 1.745, 10.492], [0.331, 8.858, 3.513], [8.25, 5.057, 7.172]], "Ta": [[2.93, 7.383, 10.188], [4.1, 1.068, 10.399], [2.354, 4.052, 8.763], [2.416, 5.629, 2.725], [3.571, 7.952, 5.156]]}}, "run_times": ["melt and quench on the learned potential PET-MAD-S 1.6 (with VASP's single points, to correct its pressure), 6 runs (98 to 104 atoms): 5,066 to 7,711 s each on 4 vCPUs (AMD EPYC, Intel Xeon).", "r²SCAN+rVV10 relaxation in VASP, 6 runs (98 to 104 atoms): 325 to 2,796 s each on 16 vCPUs (AMD EPYC, Intel Xeon).", "r²SCAN response to a field in VASP, 4 runs (98 to 103 atoms): 1,797 to 2,887 s each on 16 vCPUs (AMD EPYC).", "r²SCAN+rVV10 force constants in VASP, 4 runs (98 to 103 atoms): 579 to 1,145 s each on 16 vCPUs (AMD EPYC, Intel Xeon).", "r²SCAN+rVV10 elastic constants in VASP, 6 runs (98 to 104 atoms): 930 to 1,733 s each on 16 vCPUs (AMD EPYC, Intel Xeon).", "HSE06 levels in VASP, 4 runs (98 to 103 atoms): 196 to 400 s each on 16 vCPUs (AMD EPYC, Intel Xeon).", "r²SCAN optical spectrum in VASP, 4 runs (98 to 103 atoms): 447 to 1,027 s each on 16 vCPUs (AMD EPYC, Intel Xeon)."]}